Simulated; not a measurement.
{"formula": "Pd5Cu4Au", "space_group": "P4/mmm", "property": "electric field gradients and quadrupole couplings", "method": {"name": "r²SCAN", "program": "our DFT code", "known_error": "These runs use's own PAW data, which differ from the ground state's."}, "notes": ["The gradients are for atoms at rest. Vzz is the tensor's principal value of largest size. A coupling is the size of eQVzz/h, for the isotope's tabulated quadrupole moment Q (Stone, IAEA, INDC(NDS)-0833, 2021). A site's number counts its element's sites in the structure's order.", "Spin–orbit coupling is left out, which can move the gradients at and beside Au. In our tests it moved some heavy elements' by next to nothing, and Bi's in Bi₂Se₃ by over half."], "structure": {"cell": {"a": 2.972, "c": 15.659}, "sites": [["Pd", "1a", 0, 0, 0], ["Pd", "2g", 0, 0, 0.1909], ["Pd", "2g", 0, 0, 0.3815], ["Cu", "2h", 0.5, 0.5, 0.0955], ["Cu", "2h", 0.5, 0.5, 0.2865], ["Au", "1d", 0.5, 0.5, 0.5]], "relaxed_in": "r²SCAN", "starting_structure": "a calculated one from the Alexandria database"}, "values": {"sites": {"Pd1": {"Vzz_1e21_V_per_m2": 0.22, "asymmetry": 0.0, "isotope": "105Pd", "quadrupole_coupling_size_MHz": 3.49, "highest_NQR_line_MHz": 1.05}, "Pd2": {"Vzz_1e21_V_per_m2": 0.35, "asymmetry": 0.0, "isotope": "105Pd", "quadrupole_coupling_size_MHz": 5.53, "highest_NQR_line_MHz": 1.66}, "Pd3": {"Vzz_1e21_V_per_m2": 0.17, "asymmetry": 0.0, "isotope": "105Pd", "quadrupole_coupling_size_MHz": 2.77, "highest_NQR_line_MHz": 0.83}, "Cu1": {"Vzz_1e21_V_per_m2": 0.07, "asymmetry": 0.0, "isotope": "63Cu", "quadrupole_coupling_size_MHz": 0.36, "highest_NQR_line_MHz": 0.18}, "Cu2": {"Vzz_1e21_V_per_m2": -0.05, "asymmetry": 0.0, "isotope": "63Cu", "quadrupole_coupling_size_MHz": 0.279, "highest_NQR_line_MHz": 0.139}, "Au": {"Vzz_1e21_V_per_m2": 0.32, "asymmetry": 0.0, "Vzz_axis": "along c", "isotope": "197Au", "quadrupole_coupling_size_MHz": 4.3, "highest_NQR_line_MHz": 2.15}}}, "ground_state": {"method": "r²SCAN", "program": "our DFT code", "energy_above_hull_meV_per_atom": 5, "magnetic_order": "none"}, "notes_on_the_results": {"notes": ["By Löwdin's projections in our DFT code, Au's d orbitals hold 9.74 electrons, and dxy + dx²−y² − (dxz + dyz)/2 − dz² is 0.00, with z along the axis of Vzz. These counts move charge from anions to cations, so they compare only between sites with like neighbours, and to about 0.03 electron. A positive imbalance makes Vzz more positive, but uneven p orbitals, which aren't counted, often outweigh it.", "The gradient at Pd1, Pd2 and Pd3 is what is left of large parts that cancel. In our repeats of gradients over 0.3 × 10²¹ V/m² that passed our other checks, our DFT code's and VASP's sizes differed by over a quarter at 3 of 36 sites of Pd.", "The gradient at Au is less sure than the known error says. Those of linear gold(I) were 11 to 38% too small, and those of square-planar gold(III) up to 1.9 mm/s off, most of all where the measured one is near zero.", "At Pd1, Pd2, Pd3, Cu1 and Cu2, a coarser mesh of k-points may change the gradient by up to a quarter, or by 0.04 × 10²¹ V/m² where it is small."]}, "run_times": {"this_property": ["Our DFT code, r²SCAN single point with electric field gradients (10 atoms, 2,904 k-points): 43 s on 4 vCPUs (Intel Xeon).", "Our DFT code, r²SCAN single point with electric field gradients on a coarser k-mesh as a check (10 atoms, 1,350 k-points): 35 s on 4 vCPUs (Intel Xeon).", "Our DFT code, r²SCAN single point (10 atoms, 676 k-points): 40 s on 4 vCPUs (AMD EPYC).", "Together these used 7.9 vCPU-minutes."]}}